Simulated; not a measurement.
{"material": "amorphous Ta₀.₉La₀.₁O₂.₄ on GaN", "family": "amorphous insulators on GaN and silicon carbide", "design": {"channel": "GaN", "host": "Ta", "guest": "La", "share": 0.1, "nitrogen": 0}, "what": "one cell of amorphous Ta₀.₉La₀.₁O₂.₄", "formula": "La3Ta27O72", "method": "Quenched from the melt with the learned potential PET-MAD, which also gave the vibrations, and relaxed with its cell in r²SCAN (our DFT code). The gap with vibrations is from one snapshot, so its difference from the gap at rest is noisy. A gap is at Γ. It passes over one filled level for every 20 anions, and up to as many empty ones that are spread over fewer than ten atoms. The optical permittivity is from r²SCAN in VASP.", "check_against_measurements": {"summary": "Barriers for holes were compared with 18 photoemission values from three groups, mostly of simple oxides on GaN. A change of insulator within one group's values was 0.63 eV off, against 1.03 eV for predicting no change, but among the metal oxides alone it was hardly better than predicting no change. Barriers for electrons failed the same check (1.6 eV off, no better than no change), and oxynitrides, the interface's own dipole and the other properties are unchecked.", "properties": {"barrier for holes": {"bar": "missed, with an error in a change of 0.63 eV, where 0.5 was allowed and predicting no change gives 1.03", "least_change_taken_as_resolved": "0.65 eV"}}, "failed": {"barrier for electrons": "an error in a change of 1.63 eV, against a bar of 0.50 and 1.60 for predicting no change"}}, "known_limit": "Against 12 measured cases on GaN and SiC, ten of this method's conduction edges were within about 0.8 eV, as often high as low. MgO's was about 3 eV too low, and that of an oxide of Al and Ti 1.5 eV too high. So a change in the barrier for electrons between insulators was no better than predicting none.", "caveats": ["By our own rule, a cell is partly crystallised if its cations' strongest Bragg peak is over half a perfect crystal's. Glassy ones have 0.15 to 0.4 of it, and some lie between.", "The hybrid's gaps of these glasses can miss those of real films by about 2 eV either way. Silica's is 9.9 eV against a measured 8.9 (Afanas'ev and Stesmans, 2000), and MgO's barriers on GaN are 2.3 eV for holes and 0.1 for electrons, against a measured 1.2 and 2.8 (Supardan and colleagues, 2019)."], "quench_ps": 14.1, "partly_crystallised": false, "density_g_cm3": 7.321, "optical_permittivity_zz": 4.25, "gap_ev": {"r2scan": 3.981, "hse06": 5.044, "dielectric_dependent_pbe0": 5.675, "dielectric_dependent_pbe0_with_vibrations": 5.426}, "cations": {"La": {"anions_around": 7.0, "median_bond_angstrom": 2.519}, "Ta": {"anions_around": 5.741, "median_bond_angstrom": 1.966}}, "largest_force_left_ev_angstrom": 0.039, "structure_from_learned_potential": {"lattice_angstrom": [[11.372, 0.0, 0.0], [0.0, 11.372, 0.0], [0.0, 0.0, 11.372]], "sites_fractional": [["La", 0.6167, 0.1302, 0.0107], ["Ta", 0.0437, 0.3997, 0.1081], ["O", 0.3922, 0.2292, 0.9813], ["O", 0.4866, 0.274, 0.7535], ["Ta", 0.8253, 0.0348, 0.7746], ["O", 0.3435, 0.6869, 0.6751], ["O", 0.1986, 0.0995, 0.7871], ["Ta", 0.9276, 0.1048, 0.0722], ["O", 0.8485, 0.9496, 0.6269], ["O", 0.48, 0.4339, 0.3738], ["La", 0.4128, 0.9542, 0.3876], ["O", 0.6296, 0.1729, 0.5574], ["O", 0.6323, 0.916, 0.1711], ["O", 0.7746, 0.8951, 0.8549], ["Ta", 0.0854, 0.4162, 0.786], ["Ta", 0.816, 0.6137, 0.6948], ["O", 0.2844, 0.5048, 0.4508], ["O", 0.4753, 0.7517, 0.0647], ["O", 0.2913, 0.0663, 0.5435], ["O", 0.9523, 0.2544, 0.1306], ["Ta", 0.7958, 0.9411, 0.2247], ["O", 0.5083, 0.7823, 0.8076], ["O", 0.7601, 0.5617, 0.8458], ["O", 0.181, 0.2914, 0.0971], ["O", 0.9557, 0.024, 0.2285], ["O", 0.4965, 0.7702, 0.3153], ["O", 0.497, 0.6259, 0.5153], ["O", 0.0776, 0.4257, 0.2723], ["Ta", 0.3829, 0.353, 0.8727], ["O", 0.5148, 0.976, 0.9552], ["Ta", 0.6908, 0.1605, 0.404], ["Ta", 0.8847, 0.3349, 0.6044], ["O", 0.0171, 0.4271, 0.4948], ["Ta", 0.1784, 0.396, 0.4047], ["Ta", 0.939, 0.5698, 0.4394], ["O", 0.2934, 0.8824, 0.8006], ["O", 0.5851, 0.5859, 0.2646], ["O", 0.8217, 0.5075, 0.5499], ["O", 0.7747, 0.7763, 0.2569], ["Ta", 0.2179, 0.7265, 0.7683], ["Ta", 0.9795, 0.8588, 0.5756], ["O", 0.9225, 0.6879, 0.995], ["O", 0.4973, 0.8721, 0.5614], ["O", 0.9086, 0.7355, 0.7603], ["Ta", 0.4243, 0.6038, 0.3693], ["O", 0.294, 0.7163, 0.3815], ["O", 0.222, 0.7387, 0.1605], ["O", 0.0988, 0.8183, 0.899], ["O", 0.839, 0.1211, 0.9336], ["O", 0.7106, 0.6632, 0.0832], ["Ta", 0.2824, 0.6079, 0.0715], ["O", 0.8341, 0.1921, 0.6996], ["Ta", 0.87, 0.6492, 0.152], ["Ta", 0.4197, 0.8508, 0.9315], ["O", 0.0578, 0.0386, 0.5736], ["O", 0.1151, 0.8027, 0.6538], ["Ta", 0.582, 0.4091, 0.251], ["O", 0.3655, 0.5562, 0.2044], ["O", 0.7622, 0.0977, 0.1493], ["Ta", 0.1679, 0.9772, 0.9006], ["O", 0.2809, 0.3165, 0.3014], ["O", 0.6821, 0.3027, 0.8888], ["O", 0.6577, 0.0875, 0.793], ["O", 0.6742, 0.6868, 0.659], ["O", 0.6934, 0.3077, 0.3171], ["O", 0.5158, 0.473, 0.8623], ["O", 0.7733, 0.0155, 0.375], ["Ta", 0.6614, 0.4589, 0.9292], ["O", 0.1352, 0.5396, 0.0702], ["Ta", 0.3256, 0.241, 0.1576], ["O", 0.9022, 0.4901, 0.1044], ["O", 0.1641, 0.2503, 0.4907], ["O", 0.8508, 0.5604, 0.3065], ["O", 0.8506, 0.2456, 0.4741], ["O", 0.043, 0.2844, 0.6799], ["O", 0.0178, 0.8716, 0.4192], ["O", 0.9821, 0.9788, 0.8221], ["O", 0.9008, 0.7068, 0.5432], ["O", 0.0845, 0.6406, 0.4116], ["O", 0.2879, 0.9479, 0.0057], ["Ta", 0.598, 0.7464, 0.1807], ["Ta", 0.5093, 0.7376, 0.643], ["La", 0.1008, 0.0759, 0.3523], ["O", 0.3326, 0.4625, 0.9835], ["O", 0.145, 0.5738, 0.7834], ["O", 0.4903, 0.2917, 0.175], ["O", 0.6452, 0.44, 0.0894], ["O", 0.2481, 0.3503, 0.776], ["O", 0.2113, 0.9197, 0.3249], ["O", 0.3023, 0.6968, 0.9247], ["Ta", 0.1741, 0.1379, 0.6251], ["Ta", 0.9206, 0.8273, 0.9112], ["O", 0.0809, 0.064, 0.0172], ["O", 0.9388, 0.4764, 0.7252], ["Ta", 0.1489, 0.7653, 0.3081], ["O", 0.8787, 0.9114, 0.0608], ["Ta", 0.6417, 0.2353, 0.7127], ["O", 0.0374, 0.3731, 0.9302], ["O", 0.5534, 0.1043, 0.3457], ["O", 0.7238, 0.3725, 0.6683], ["O", 0.309, 0.0974, 0.2211], ["O", 0.0003, 0.7318, 0.2167]]}, "structure_after_r2scan": {"lattice_angstrom": [[11.308, -0.093, -0.108], [-0.093, 11.246, -0.398], [-0.108, -0.398, 11.529]], "sites_fractional": [["La", 0.6221, 0.1527, 0.0116], ["Ta", 0.0422, 0.3984, 0.1047], ["O", 0.3866, 0.2417, 0.9756], ["O", 0.4902, 0.3012, 0.7465], ["Ta", 0.8257, 0.0445, 0.7754], ["O", 0.3429, 0.6836, 0.6675], ["O", 0.1947, 0.0931, 0.7843], ["Ta", 0.9352, 0.1013, 0.0694], ["O", 0.8623, 0.966, 0.6242], ["O", 0.4639, 0.421, 0.3637], ["La", 0.4302, 0.9498, 0.423], ["O", 0.6381, 0.1751, 0.5682], ["O", 0.6295, 0.9087, 0.1701], ["O", 0.773, 0.8973, 0.8382], ["Ta", 0.1043, 0.413, 0.7977], ["Ta", 0.7989, 0.5758, 0.7161], ["O", 0.2855, 0.5093, 0.4433], ["O", 0.471, 0.7551, 0.062], ["O", 0.3217, 0.0898, 0.5613], ["O", 0.9554, 0.2552, 0.1385], ["Ta", 0.796, 0.9502, 0.2157], ["O", 0.5051, 0.7824, 0.8138], ["O", 0.7461, 0.5409, 0.8628], ["O", 0.1888, 0.3113, 0.0888], ["O", 0.9603, 0.0305, 0.2253], ["O", 0.5048, 0.7624, 0.3116], ["O", 0.497, 0.6304, 0.5033], ["O", 0.0797, 0.4291, 0.2695], ["Ta", 0.3778, 0.3523, 0.8663], ["O", 0.5104, 0.9869, 0.9656], ["Ta", 0.6968, 0.1572, 0.4189], ["Ta", 0.8987, 0.3382, 0.6096], ["O", 0.0242, 0.4375, 0.4992], ["Ta", 0.1709, 0.4001, 0.4066], ["Ta", 0.9402, 0.5858, 0.4457], ["O", 0.2929, 0.8835, 0.7997], ["O", 0.5815, 0.5656, 0.2623], ["O", 0.8355, 0.5084, 0.5562], ["O", 0.7752, 0.7731, 0.2272], ["Ta", 0.2137, 0.7255, 0.7578], ["Ta", 0.9938, 0.8817, 0.5599], ["O", 0.893, 0.7011, 0.9994], ["O", 0.5182, 0.8696, 0.5833], ["O", 0.8946, 0.708, 0.7659], ["Ta", 0.427, 0.5927, 0.3607], ["O", 0.3012, 0.7109, 0.3696], ["O", 0.2263, 0.7496, 0.1571], ["O", 0.0904, 0.8126, 0.8856], ["O", 0.8379, 0.1279, 0.9377], ["O", 0.6845, 0.6205, 0.0783], ["Ta", 0.2693, 0.617, 0.0611], ["O", 0.8369, 0.205, 0.7113], ["Ta", 0.878, 0.6472, 0.1517], ["Ta", 0.4148, 0.857, 0.9377], ["O", 0.082, 0.0455, 0.5668], ["O", 0.111, 0.808, 0.6481], ["Ta", 0.5837, 0.3891, 0.2597], ["O", 0.3603, 0.5516, 0.1759], ["O", 0.7595, 0.0988, 0.1518], ["Ta", 0.1623, 0.9772, 0.8906], ["O", 0.2646, 0.2991, 0.3014], ["O", 0.6756, 0.318, 0.8904], ["O", 0.6584, 0.0973, 0.7897], ["O", 0.6621, 0.6557, 0.673], ["O", 0.6911, 0.3068, 0.3467], ["O", 0.4957, 0.4756, 0.9308], ["O", 0.7775, 0.0097, 0.3723], ["Ta", 0.6543, 0.4736, 0.9769], ["O", 0.1209, 0.5503, 0.0722], ["Ta", 0.3158, 0.2347, 0.1561], ["O", 0.8939, 0.485, 0.0956], ["O", 0.1701, 0.2564, 0.4927], ["O", 0.855, 0.5718, 0.3099], ["O", 0.8604, 0.2358, 0.4812], ["O", 0.0488, 0.2853, 0.6787], ["O", 0.0306, 0.8795, 0.4021], ["O", 0.9806, 0.9799, 0.8273], ["O", 0.9027, 0.7335, 0.526], ["O", 0.0886, 0.648, 0.4073], ["O", 0.2789, 0.9466, 0.0028], ["Ta", 0.5936, 0.7422, 0.1772], ["Ta", 0.5109, 0.7313, 0.6521], ["La", 0.1197, 0.0847, 0.3474], ["O", 0.2597, 0.4623, 0.9138], ["O", 0.1433, 0.5724, 0.7566], ["O", 0.4871, 0.2627, 0.1826], ["O", 0.6627, 0.3793, 0.1076], ["O", 0.2517, 0.314, 0.7448], ["O", 0.2358, 0.9231, 0.3463], ["O", 0.2947, 0.6984, 0.9155], ["Ta", 0.1963, 0.1593, 0.6323], ["Ta", 0.9118, 0.8241, 0.8978], ["O", 0.087, 0.0771, 0.0127], ["O", 0.9453, 0.4657, 0.7438], ["Ta", 0.1591, 0.7701, 0.3119], ["O", 0.8782, 0.9226, 0.0504], ["Ta", 0.65, 0.2521, 0.7264], ["O", 0.0381, 0.3638, 0.9299], ["O", 0.5561, 0.0943, 0.3591], ["O", 0.7343, 0.3878, 0.6742], ["O", 0.2707, 0.09, 0.1928], ["O", 0.0111, 0.7255, 0.2117]]}, "run_times": ["r²SCAN and HSE06 on the channel's crystal in our DFT code (4 atoms): 11 s on 16 vCPUs (Intel Xeon).", "melt, quench and vibrations of the glass with PET-MAD, 6 runs (102 atoms): 1,970 to 2,643 s each on 4 vCPUs (AMD EPYC).", "r²SCAN relaxation of the glass in our DFT code, 6 runs (102 atoms): 142 to 890 s each on 16 vCPUs (AMD EPYC, Intel Xeon).", "levels of the glass in our DFT code, once with HSE06 and twice with dielectric-dependent PBE0, 6 runs (102 atoms): 246 to 553 s each on 16 vCPUs (AMD EPYC).", "melt and quench of the insulator on the channel with PET-MAD, 10 runs (279 atoms): 1,236 to 3,667 s each on 16 vCPUs (AMD EPYC).", "r²SCAN relaxation of the stack in our DFT code, 10 runs (369 atoms): 382 to 1,884 s each on 16 vCPUs (AMD EPYC, Intel Xeon)."]}